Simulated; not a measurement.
{"step": "In• + HF → In–F + H", "site": "a dangling bond on In, backed by two P and one O", "place": "0.5 Å into the InP from interface 1, the upper cation-terminated (001) face of InP under Al₂O₃", "stack": "Al₂O₃ on In-terminated InP(001)", "series": ["a molecule that passivates one dangling bond and frees an H atom (at H114, a dangling bond on In, backed by two P and one O) in a stack of Al₂O₃ on In-terminated InP(001), by the molecule", "the step X• + HF → X–F + H (X is the site's own atom), at the dangling bonds in a stack of Al₂O₃ on In-terminated InP(001)"], "model": "The clean cell has 262 atoms and is 11.8 × 11.8 Å in the plane. It repeats 19 Å of InP and 13 Å of amorphous Al₂O₃, with no vacuum. The cell is a periodic stack of 19 Å of InP(001), at its own r²SCAN lattice in the plane, and 13 Å of amorphous Al₂O₃, of about 3.2 g/cm³. The channel's two faces have 34 In–O and 2 In–H bonds. The film has just enough oxygen to close every shell. The learned potentials NEP89 and PET-MAD melted the film and cooled it over about 140 ps, with restraints that kept the faces' chosen bonds, the layers and a small dipole, and kept it from crystallising. It was chosen from several such quenches for a clean gap and a weak field in the channel, in r²SCAN, as Al₂O₃ on cation-terminated In₀.₅Ga₀.₅As(001), whose elements were then changed. r²SCAN made and undid 12 defects in it, to let it settle, and relaxed its atoms and its period. A real interface has many local structures, and this is only one model. The disorder of so small a cell leaves a built-in field of about 0.5 V/nm in the film, in HSE06, which shifts its levels with depth.", "method": "Plane-wave PAW DFT in our DFT code, with waves that fade out about a cutoff of 510 eV and end at 561, the one k-point (¼, ¼, ¼) and 0.01 eV of Gaussian smearing. A model of springs sketched routes for this step, with its possible partners and the sides from which they meet. A learned potential followed those, and proposed 3 routes. The meta-GGA r²SCAN took a single point at each one's top, and relaxed the ends of each, with all atoms free in a fixed lattice. It ran a climbing-image nudged elastic band of five inner images on 1 of them. The screened hybrid HSE06 then relaxed that route's ends and band again. The values in the double range-separated hybrid HISS and the long-range corrected hybrid LC-ωPBE are single points on HSE06's structures. The values in r²SCAN+rVV10 and the GGA RPBE are single points on r²SCAN's structures. The periodic images of each stage's fitted dipole are removed by this study's own model of layered dielectrics. Every functional's start, top and end were solved with a search for lower electronic states. This is one step at one site of one model, and another mechanism can be lower. The energies have no vibrations, tunnelling or temperature.", "known_errors": "Against 10 measured activation energies of H₂'s reaction with dangling bonds and of the H's loss, with zero-point terms, HSE06 was 0.35 eV off on average (16% of their size). That missed our marks, but beat predicting no change between like cases. The others' mean misses were: HISS 0.36 eV (17%), r²SCAN 0.39 eV (18%). At the Si and Ge of a channel, its barriers counted from H₂ in the gas were on average 0.33 eV too low (21%), and its energies to free an H atom 0.48 eV too high (18%). Some of the measured barriers count from H₂ dissolved in the oxide, which could move that first error by 0.1 eV (6%) either way. Those are all in Si, SiGe, SiC or SiO₂, and no other material's, passivant's or step's energy was checked. In 162 cases drawn at random, a wider search from another seed found a top over 0.1 eV lower in r²SCAN for 11, by up to 1.05 eV (65% of its barrier). In 124 cases, VASP's r²SCAN barrier on the same structures differed by 0.01 eV on average (0.9%). A site alone was relaxed once from the clean stack's structure, with no search for lower forms. ", "notes": ["In HSE06 and r²SCAN the H that is given off ends bonded to P96, and not as a free atom.", "In HSE06 and r²SCAN the program warned that an end may lie above its minimum, which would make the barrier from it too low.", "In HSE06 the path passes a well of at least 0.37 eV, so it is more than one step, and only one of its tops was climbed.", "In HSE06 the path dips at least 0.08 eV under its start on that side of the top, so the barrier from that dip is higher.", "In r²SCAN the path passes a well of at least 0.38 eV, so it is more than one step, and only one of its tops was climbed.", "In r²SCAN the path dips at least 0.07 eV under its start on that side of the top, so the barrier from that dip is higher.", "In HSE06, HISS, LC-ωPBE, r²SCAN, r²SCAN+rVV10 and RPBE the end has an electron in the stack's own bands, or on atoms further from the site. Its energy then may depend on this thin cell, so no barrier or reaction energy uses it."], "conventions": "The reaction energy is the end's less the start's. Each is this route's own local minimum, with the reactants or the products side by side, and their lowest form can lie well under it. Atoms keep their numbers in the clean stack, but for added ones and the site's own H, which follow those, and z runs across the layers. Each near atom is given in one periodic image, so a bond may cross the cell's edge. An IAO charge is an atom's charge in our DFT code's intrinsic atomic orbitals.", "bonds_in_HSE06": {"broken": ["P94–In97", "O112–Al143", "F263–H264"], "formed": ["P96–H264", "In97–O112", "In102–F263", "Al143–O184"]}, "barrier_eV": {"HSE06": 1.15, "HISS": 1.2}, "agreement_of_the_functionals": {"spread_of_the_barrier": "0.25 eV, or 22% of HSE06's barrier"}, "paths": {"HSE06": {"distance_along_it_angstrom": [0.0, 2.54, 4.5, 6.44, 8.47, 10.23, 11.56], "uncorrected_energy_eV": [0.0, 0.28, -0.08, -0.07, 1.15, 0.36, 0.17], "lengths_angstrom": {"P94–In97": [2.58, 2.59, 2.61, 3.43, 3.44, 3.44, 3.2], "P96–H264": [3.51, 4.04, 4.8, 4.62, 2.79, 1.5, 1.41], "In97–O112": [3.4, 3.34, 3.37, 2.2, 2.21, 2.2, 2.28], "In102–F263": [3.44, 2.55, 2.06, 2.11, 2.07, 2.01, 2.01], "O112–Al143": [1.84, 1.87, 1.83, 2.88, 2.86, 2.89, 2.82], "Al143–O184": [2.71, 2.47, 2.7, 1.8, 1.79, 1.8, 1.8], "F263–H264": [0.98, 0.99, 1.58, 1.43, 1.58, 3.32, 3.82]}}}, "rates": {"about": "Estimates as (kT/h) exp(−barrier/kT), with any zero-point term above, and with no entropy or tunnelling. They are for atoms that already lie as at that end, so the supply of a reactant isn't in them. A barrier under 0.15 eV has none, nor has a path with no top between its ends, or an end that is held or that lies over a dip. The isotope ratio is from the harmonic partition functions of the modes above. An error of 0.1 eV is a factor of 18 at 125 °C, and of 6 at 400 °C.", "forward at 125 °C": {"log10_per_second": {"HSE06": 0.8, "HISS": 0.2}, "spread_in_decades": 3.1, "rate_over_that_with_D_for_every_moving_H": 4.8}, "forward at 400 °C": {"log10_per_second": {"HSE06": 6.0, "HISS": 5.6}, "spread_in_decades": 1.9, "rate_over_that_with_D_for_every_moving_H": 2.5}}, "electrons_in_HSE06": {"gap of InP, eV": 1.32, "start": {"iao_charges": {"F263": -0.52, "H264": 0.43, "In102": 0.55}, "hirshfeld_spins": {"In102": 0.45, "P93": 0.1, "P94": 0.1}, "localised orbitals over the valence edge of InP": [{"eV": 0.79, "spin": "up", "filling": 1.0, "largest_shares": {"In102": 0.38, "P93": 0.12, "P94": 0.11}}, {"eV": 1.89, "spin": "down", "filling": 0.0, "largest_shares": {"In102": 0.26, "P93": 0.07, "P94": 0.07, "O108": 0.04}}]}, "top": {"iao_charges": {"F263": -0.53, "H264": 0.08, "In102": 0.86}, "hirshfeld_spins": {"P96": 0.29, "H264": 0.21, "In99": 0.13, "F263": 0.11}, "localised orbitals over the valence edge of InP": [{"eV": 0.95, "spin": "down", "filling": 0.0, "largest_shares": {"P96": 0.25, "H264": 0.23, "In99": 0.08, "F263": 0.07}}]}, "end": {"iao_charges": {"F263": -0.6, "H264": 0.04, "In102": 0.87}, "hirshfeld_spins": {"In97": 0.06, "In103": 0.04, "P91": 0.03, "In100": 0.03}}}, "ends_in_HSE06": {"start": [{"atom": "F263", "bonds_angstrom": {"H264": 0.977}}, {"atom": "H264", "bonds_angstrom": {"F263": 0.977}}, {"atom": "In102", "bonds_angstrom": {"O108": 2.185, "P94": 2.618, "P93": 2.679}, "bond_angles_degrees": [99.9, 102.9, 118.4]}], "end": [{"atom": "F263", "bonds_angstrom": {"In102": 2.006}}, {"atom": "H264", "bonds_angstrom": {"P96": 1.407}}, {"atom": "In102", "bonds_angstrom": {"F263": 2.006, "O108": 2.137, "P94": 2.514, "P93": 2.612}, "bond_angles_degrees": [96.2, 104.8, 104.8, 115.6, 116.8, 118.2]}]}, "near_atoms_in_HSE06_angstrom": {"start": {"H264": [-0.01, 1.0, 1.6], "F263": [-0.8, 0.66, 1.15], "In99": [2.73, 0.47, 0.09], "O111": [2.1, -0.86, 1.58], "P96": [0.14, 2.09, -1.73], "In102": [-1.6, -2.43, -0.13], "O184": [1.22, 1.5, 2.36], "O105": [2.89, 2.48, -0.03], "Al202": [1.78, 0.04, 3.06], "P93": [-2.92, -0.79, -1.79], "In88": [-1.41, 0.77, -3.26], "Al143": [2.68, 3.54, 1.35], "O155": [0.44, -0.57, 4.04], "O231": [0.95, -2.97, 2.61], "O106": [-3.17, 2.72, 0.15], "In104": [-1.57, 3.66, -0.89], "O162": [1.0, 3.9, 1.66], "In103": [-4.05, 1.01, -0.47], "Al147": [-0.21, -2.2, 3.75], "P94": [-0.01, -3.74, -1.75], "O182": [-1.92, -2.38, 3.27], "Al207": [0.51, 2.93, 3.18], "O136": [-0.61, 1.98, 4.29], "O108": [-2.69, -4.1, 0.76], "In83": [1.3, 3.65, -3.35], "Al241": [-2.5, -4.04, 2.56], "O209": [-0.89, 4.13, 3.24], "In97": [1.69, -4.98, -0.24], "O112": [4.05, 4.68, 0.9]}, "top, those over 0.1 Å from the start": {"H264": [0.0, 0.0, 0.0], "F263": [-0.88, -1.11, 0.7], "In99": [1.81, 0.37, -0.27], "O111": [2.18, -0.81, 1.53], "P96": [-0.03, 2.09, -1.84], "In102": [-1.64, -2.6, -0.51], "O184": [1.37, 1.64, 2.49], "O105": [2.72, 2.26, -0.01], "Al202": [1.87, 0.07, 3.01], "P93": [-3.04, -0.85, -1.81], "In88": [-1.54, 0.63, -3.32], "Al143": [2.24, 2.88, 1.53], "O155": [0.48, -0.5, 3.97], "In104": [-1.62, 3.73, -0.84], "O162": [0.76, 3.8, 1.6], "P94": [0.1, -3.94, -1.7], "Al207": [0.4, 3.0, 3.26], "O108": [-2.66, -4.0, 0.73], "O209": [-0.94, 4.26, 3.35], "In97": [2.46, -5.5, 0.27], "O112": [4.1, 4.93, 0.8]}, "end, those over 0.1 Å from the start": {"H264": [0.62, 1.62, -1.07], "F263": [-0.82, -1.3, 0.93], "In99": [3.03, 0.26, 0.02], "P96": [-0.14, 2.28, -2.05], "In102": [-1.57, -2.61, -0.4], "O184": [1.38, 1.65, 2.48], "O105": [2.77, 2.3, -0.02], "In88": [-1.56, 0.56, -3.38], "Al143": [2.21, 2.92, 1.5], "O106": [-3.09, 2.71, 0.24], "In104": [-1.66, 3.82, -0.82], "O162": [0.7, 3.79, 1.56], "P94": [0.13, -4.0, -1.62], "Al207": [0.37, 2.99, 3.25], "In83": [1.43, 3.72, -3.51], "O209": [-0.96, 4.25, 3.35], "In97": [2.31, -5.46, 0.22], "O112": [4.02, 4.97, 0.81]}}, "run_times": ["r²SCAN relaxation in our DFT code (262 atoms): 101 s on 16 vCPUs (AMD EPYC).", "r²SCAN single point with a search for lower states in our DFT code, 6 runs (261 to 263 atoms): 168 to 560 s each on 16 vCPUs (AMD EPYC, Intel Xeon).", "sketches of the reaction's routes from a model of springs: 6 s on 2 vCPUs (AMD EPYC).", "searches for saddles and their ends with a learned potential, and not DFT (263 atoms): 73 s on one shared H100.", "r²SCAN single point in our DFT code, 3 runs (263 atoms): 190 to 226 s each on 16 vCPUs (AMD EPYC, AMD EPYC 9755, Intel Xeon).", "r²SCAN relaxation of a reaction's end in our DFT code, 9 runs (261 to 263 atoms): 314 to 1,207 s each on 16 vCPUs (AMD EPYC, Intel Xeon).", "r²SCAN elastic band in our DFT code (263 atoms): 2,596 s on 32 vCPUs (AMD EPYC).", "HSE06 relaxation in our DFT code (262 atoms): 233 s on 32 vCPUs (AMD EPYC).", "HSE06 single point with a search for lower states in our DFT code (262 atoms): 54 s on one H200.", "HSE06 relaxation of a reaction's end in our DFT code, 3 runs (262 to 263 atoms): 279 to 791 s each on 32 vCPUs (AMD EPYC, Intel Xeon).", "HSE06 elastic band in our DFT code (263 atoms): 418 s on one H100.", "HSE06 single point with a search for lower states in our DFT code, 3 runs (263 atoms): 863 to 1,980 s each on 32 vCPUs (AMD EPYC, Intel Xeon).", "HSE06 relaxation of a reaction's end in our DFT code (261 atoms): 27 s on one H100.", "HSE06 single point with a search for lower states in our DFT code, 2 runs (261 to 262 atoms): 45 to 84 s each on one H100.", "HISS single point with a search for lower states in our DFT code, 3 runs (263 atoms): 1,047 to 2,038 s each on 32 vCPUs (AMD EPYC).", "HISS single point with a search for lower states in our DFT code (262 atoms): 61 s on one H200.", "HISS single point with a search for lower states in our DFT code, 2 runs (261 to 262 atoms): 60 to 115 s each on one H100.", "RPBE single point with a search for lower states in our DFT code, 6 runs (261 to 263 atoms): 147 to 500 s each on 16 vCPUs (AMD EPYC, Intel Xeon, Intel Xeon 6975P-C).", "r²SCAN+rVV10 single point with a search for lower states in our DFT code, 6 runs (261 to 263 atoms): 171 to 879 s each on 16 vCPUs (AMD EPYC, Intel Xeon).", "LC-ωPBE single point with a search for lower states in our DFT code, 3 runs (263 atoms): 3,349 to 10,931 s each on 32 vCPUs (Intel Xeon).", "LC-ωPBE single point with a search for lower states in our DFT code, 3 runs (261 to 262 atoms): 102 to 238 s each on one H100.", "r²SCAN displacements of hydrogen in our DFT code, 3 runs (263 atoms): 555 to 967 s each on 16 vCPUs (AMD EPYC, Intel Xeon)."]}